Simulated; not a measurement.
{"formula": "BaZnB2O5", "space_group": "C2", "property": "Seebeck coefficient against doping and temperature", "of": {"carriers": "electrons"}, "method": {"name": "Boltzmann equation at a constant relaxation time, on HSE06's bands with spin–orbit coupling, as our own script fitted them to its levels and r²SCAN's", "program": "The DFT code and BoltzTraP2 26.3.1", "known_error": "In our only tests with gaps over 1 eV in r²SCAN, on three oxides and TiCoSb, whose gaps reach 2.2 eV, it fell short of all 14 measured coefficients, typically by a third."}, "notes": ["BoltzTraP2 interpolated the bands from 354 k-points that symmetry leaves distinct, and misses further points near the edges by about 1 meV.", "Each mass is that of one parabolic band with as many electrons and the same conductivity or Seebeck coefficient.", "The values without an axis are for grains of all orientations side by side. In so low a symmetry the axes are the conductivity's principal ones, which are found anew at each doping and temperature.", "While one sign of carrier conducts, the coefficient depends on how the relaxation time changes with energy, and not on its length. The second set of values has scattering in proportion to the density of states, which in doped crystals missed measurements by more, nearly always falling short, and sometimes had the wrong sign.", "The highest power factor is sought among the dopings of 10¹⁷ to 10²¹ per cm³ that give the coefficient the carriers' own sign, and leave the Fermi level within 0.5 eV of the gap.", "Doping only moves the Fermi level in the static crystal's bands, which is crude at 10²¹ per cm³. Phonon drag and polarons are left out, and whether the crystal can be so doped or so heated isn't calculated.", "The remaining notes are on the crystal's structure and ground state.", "The gap in r²SCAN is typically 20 to 30% too narrow, by our tests."], "caution": "Some of these results are doubtful; see the notes after them.", "structure": {"cell": {"a": 6.281, "b": 9.171, "c": 4.164, "beta": 99}, "sites": [["Ba", "2a", 0, 0, 0], ["Zn", "2b", 0, 0.4027, 0.5], ["B", "4c", 0.1725, 0.6915, 0.3748], ["O", "2b", 0, 0.7593, 0.5], ["O", "4c", 0.1999, 0.2776, 0.7821], ["O", "4c", 0.2122, 0.5465, 0.4103]], "relaxed_in": "r²SCAN", "starting_structure": "a calculated one, made by putting other elements into a structure from the Materials Project or the Crystallography Open Database and relaxing it with the learned potential PET-OMat"}, "values": {"net_doping_per_cm3": [1e+18, 1e+19, 1e+20, 1e+21], "seebeck_coefficient_microvolt_per_K": {"300 K": [-408, -217, -71, null], "600 K": [-498, -302, -128, null], "900 K": [-552, -355, -170, null]}, "seebeck_coefficient_with_scattering_by_density_of_states_microvolt_per_K": {"300 K": [-359, -174, -46, null], "600 K": [-450, -256, -90, null], "900 K": [-502, -305, -126, null]}, "seebeck_coefficient_by_axis_microvolt_per_K": {"best conducting": {"300 K": [-408, -217, -71, null], "600 K": [-499, -303, -128, null], "900 K": [-553, -356, -171, null]}, "second": {"300 K": [-408, -217, -70, null], "600 K": [-498, -302, -127, null], "900 K": [-551, -354, -170, null]}, "third": {"300 K": [-408, -217, -70, null], "600 K": [-498, -302, -127, null], "900 K": [-551, -354, -170, null]}}, "conductivity_over_relaxation_time_1e18_per_ohm_m_s": {"300 K": [0.054, 0.54, 5.2, null], "600 K": [0.053, 0.53, 5.1, null], "900 K": [0.051, 0.51, 5.0, null]}, "conductivity_over_relaxation_time_by_axis_1e18_per_ohm_m_s": {"best conducting": {"300 K": [0.065, 0.65, 6.3, null], "600 K": [0.064, 0.64, 6.2, null], "900 K": [0.062, 0.62, 6.1, null]}, "second": {"300 K": [0.051, 0.51, 4.8, null], "600 K": [0.049, 0.49, 4.8, null], "900 K": [0.048, 0.48, 4.6, null]}, "third": {"300 K": [0.047, 0.47, 4.5, null], "600 K": [0.045, 0.45, 4.4, null], "900 K": [0.044, 0.44, 4.3, null]}}, "fermi_level_above_the_conduction_band_bottom_eV": {"300 K": [-0.06, 0.01, 0.15, null], "600 K": [-0.17, -0.04, 0.13, null], "900 K": [-0.3, -0.12, 0.1, null]}, "conductivity_mass_in_electron_masses": {"300 K": [0.52, 0.52, 0.54, null], "600 K": [0.53, 0.53, 0.55, null], "900 K": [0.55, 0.55, 0.56, null]}, "seebeck_mass_in_electron_masses": {"300 K": [0.52, 0.52, 0.52, null], "600 K": [0.52, 0.52, 0.53, null], "900 K": [0.52, 0.52, 0.53, null]}, "highest_power_factor_over_relaxation_time_1e10_W_per_m_K2_s": {"300 K": 3.0, "600 K": 8.3, "900 K": 15}, "doping_at_that_power_factor_per_cm3": {"300 K": 3e+19, "600 K": 9e+19, "900 K": 2e+20}, "seebeck_coefficient_at_that_power_factor_microvolt_per_K": {"300 K": -131, "600 K": -132, "900 K": -136}, "gap_of_these_bands_eV": 5.45}, "ground_state": {"method": "r²SCAN", "program": "dft", "energy_above_hull_meV_per_atom": 9, "magnetic_order": "none"}, "notes_on_the_results": {"notes": ["The bands are r²SCAN's, corrected by a fit to HSE06's own levels at 68 k-points. Near the edges the fit misses a point that is left out of it by about 2 meV, on average.", "The bands have a gap of 5.45 eV, against a gap of 4.16 eV in r²SCAN with spin–orbit coupling.", "Within 0.3 eV of their bottom, the conduction bands have minima at Γ (one valley).", "A null Seebeck coefficient at one doping is where the Fermi level would lie over 0.5 eV beyond the gap, which wasn't calculated."]}, "run_times": {"this_property": ["r²SCAN+SOC single point with band energies, 5 runs (9 atoms, 80 k-points): from 9 s (bands at 20 k-points) to 22 s (bands at 226 k-points) on 16 vCPUs (AMD EPYC), summing to 75 s.", "Gaussian-process model of a hybrid's correction to the bands, 3 runs: 1 to 2 s each on 4 vCPUs (AMD EPYC), summing to 5 s.", "HSE06+SOC single point with band energies, 2 runs (9 atoms, 54 k-points, light settings): 54 s (bands at 20 k-points) and 61 s (bands at 28 k-points) on 16 vCPUs (AMD EPYC).", "BoltzTraP2, band interpolation and Boltzmann transport (9 atoms, 10 bands, 354 irreducible k-points): 7 s on 4 vCPUs (AMD EPYC).", "BoltzTraP2, band interpolation and search for valleys (9 atoms, 10 bands, 354 irreducible k-points): 4 s on 4 vCPUs (AMD EPYC).", "Together these used 52 vCPU-minutes."]}}